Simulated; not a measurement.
{"formula": "Ho2Ni3B6", "space_group": "Cmmm", "property": "orbital make-up of the electronic states", "method": {"name": "r²SCAN, with Löwdin's projections of the states", "program": "our DFT code", "known_error": "In our tests on 61 crystals, our DFT code and VASP agreed within 0.05 eV on a centre and 1 point on a share nine times in ten, but another choice of orbitals often changes a share by 10 to 60% of itself, and typically moves a centre by 0.1 eV, or by 0.3 for an early metal's d and 0.7 for a metal's p."}, "notes": ["Our DFT code projects the states on free atoms' orbitals, made orthogonal by Löwdin's method, and our own script averages over energy, so counts and shares are approximate.", "A shell's centre is the mean energy of the middle 80% of its filled states, over all its element's atoms, and its marks are the means around their 10% and 90% points. Its count includes its share of the bonds, so a formally empty shell has one too.", "Energies are from the Fermi level, and states are counted down to −12 eV, or −17 for Ho 5d and B 2p. A shell may have gaps between its marks, so its centre is a mean and needn't be a level. Weight in a distant band can pull a mark far out, and the centre too.", "Densities of states are of both spins, and are converged to about 5%, except beside narrow peaks and in dips. Those at the Fermi level are averaged over about 0.1 eV, so beside a steep edge they take in its tail.", "The rest of the states lies in shells that aren't named, such as most elements' outer s, or in no orbital, as between the atoms. Most metals' empty p shells aren't projected on, so their neighbours' counts and shares take in part of that weight.", "The d shell of Ho is wide enough to take in part of the neighbours' states, so its weight in the filled states and at the Fermi level can be too high.", "The remaining notes are on the crystal's structure and ground state.", "Ho is calculated as trivalent, with its 4f electrons held in the core, so their moment and levels are left out. Its PAW file is pslibrary's, regenerated with an added f projector that was set by agreement with VASP."], "caution": "The crystal's structure or ground state is in some doubt; see the notes after the results.", "values": {"filled_shells": {"Ho 5d": {"electrons_per_atom": 2.1, "centre_eV": -3.84, "lower_mark_eV": -9.3, "upper_mark_eV": -0.8}, "Ni 3d": {"electrons_per_atom": 8.7, "centre_eV": -2.65, "lower_mark_eV": -4.4, "upper_mark_eV": -1.2}, "B 2p": {"electrons_per_atom": 2.6, "centre_eV": -4.28, "lower_mark_eV": -8.9, "upper_mark_eV": -1.2}}, "states_at_the_fermi_level_per_eV_per_atom": 0.32, "mean_states_per_eV_per_atom_in_ranges_from_the_fermi_level": {"−1.5 to 0 eV": 0.43, "−0.3 to 0 eV": 0.29, "0 to 0.3 eV": 0.37, "0 to 1.5 eV": 0.32}, "shares_at_the_fermi_level_percent": {"Ni 3d": 42, "B 2p": 28, "Ho 5d": 24, "the rest": 6}, "states_at_the_fermi_level_per_eV_per_atom_of_its_element": {"Ho 5d": 0.42, "Ni 3d": 0.49, "B 2p": 0.17}}, "structure": {"cell": {"a": 7.673, "b": 8.605, "c": 3.444}, "sites": [["Ho", "4i", 0, 0.2248, 0], ["Ni", "2c", 0.5, 0, 0.5], ["Ni", "4g", 0.2735, 0, 0], ["B", "4h", 0.113, 0, 0.5], ["B", "8q", 0.2341, 0.3507, 0.5]], "relaxed_in": "r²SCAN", "starting_structure": "a calculated one from the Materials Project"}, "ground_state": {"method": "r²SCAN", "program": "our DFT code", "energy_above_hull_meV_per_atom": 0, "magnetic_order_without_4f_moments": "ferromagnetic"}, "notes_on_the_results": {"notes": ["Within 1.5 eV of the Fermi level the density of states, per eV and atom and averaged over about 0.1 eV, is highest (0.78) at the lower end of that range. Within 1.5 eV of the Fermi level it is lowest (0.23) at the upper end of that range.", "The remaining notes are on the crystal's structure and ground state.", "DFT often gives a metal weak moments, outside its 4f shells, that the real one lacks, so this one's may not be real."]}, "run_times": {"this_property": ["Our DFT code, r²SCAN single point with density of states (11 atoms, 360 k-points, 2,736-point k-mesh for the density of states, spin-polarised): 46 s on 16 vCPUs (AMD EPYC)."]}}